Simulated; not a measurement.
{"step": "SiF* → F* + Si*", "face": "Ru(0001)", "about": "Part of a network of reactions for the thermal atomic layer deposition of Ru on itself. The slab was cut from the crystal at rev-vdW-DF2's lattice (a = 2.711, c = 4.276 Å), and is 6.4 Å thick, with its lowest 50% of atoms held. In rev-vdW-DF2's tests of this slab with Cl, CO and an adatom, a finer k-mesh than the energies' moved an energy of adsorption by up to 0.01 eV (0.5%), a wider cell (where the site was the same) by 0.01 eV (0.6%), and more held layers by 0.07 eV (3.3%), where the percentages are of those energies' mean size.", "method": "Plane-wave PAW DFT in our DFT code. rev-vdW-DF2 made the structures and vibrations, from starts that learned potentials proposed, and r²SCAN+rVV10, optB88-vdW and RPBE are single points on those structures. optB88-vdW is close kin to rev-vdW-DF2, so their agreement shows little, and RPBE has no dispersion, so it binds large fragments too weakly. A star marks what is adsorbed. Each fragment is alone in its cell on a clean face, where a film that grows is crowded and rough. Energies are electronic, with no zero-point energy unless they say so. The slab is Ru64, with its lowest 32 atoms held, in a cell of 1.02 nm² by 22.5 Å, with a dipole correction. Its k-mesh is 2×2 shifted for structures and 3×3 shifted for energies, which are extrapolated from a Gaussian smearing of 0.2 eV. Each energy had a search for lower electronic states. rev-vdW-DF2's also tested for a magnet, and the other methods have spin only where it found one. Wavenumbers are with the slab held still, so by the reduced mass the stretch of a bond to one of its atoms is too low, by up to about half where that atom is much the lighter. Reactants and products are each at their lowest found, and apart, from runs that aren't among those timed here. Atoms count as bonded within 1.22 times the sum of their covalent radii plus 0.1 Å, and hollows of different stacking aren't told apart.", "search": "The learned potential PET-MAD began 18 scans and 40 guesses with the bonds half made, and refined the lowest, which it also tried at 24 other places. Another learned potential climbed from 32 copies of the lowest tops. DFT tried 4 of the lowest paths, and a lower one may exist. Moves between sites and conformers are taken to be faster than the step. One calculator jumped between all these structures, which is the likely cause of any warning on its trajectory's energy.", "known_errors": ["Against 15 barriers of small molecules on Ru, Rh, Ir and NiAl, derived from measurements (three are those of functionals that match molecular beams, one of them RPBE), the mean absolute error was 0.41 eV (46% of the mean size) in rev-vdW-DF2, 0.50 (55%) in r²SCAN+rVV10, 0.35 (39%) in optB88-vdW and 0.16 (18%) in RPBE. On average rev-vdW-DF2 put the 7 from the gas 0.56 eV (77%) too low, the 5 splittings on the surface 0.29 eV (31%) too low and the 3 recombinations 0.28 eV (22%) too high. In rev-vdW-DF2, 29 differences between them of over 0.2 eV (0.87 on average) were 58% off, and 86% had the right sign. So rev-vdW-DF2 missed our pass mark (0.2 eV and 25%, with differences under 50% off and 85% right in sign). RPBE met it. Trends between faces are barely tested. No measured case had a halogen, a precursor or a large ligand, or was on Mo or a silicide.", "A random 162 steps were searched again on PET-MAD alone, about three times as hard and from another seed. In rev-vdW-DF2 its top was over 0.1 eV lower (about 14% of a typical barrier) in 24, and that much higher in 11. Only 10 of the lower ones were converged saddles that lead to the products, and those were at most 0.5 eV lower.", "As a test of the program alone, VASP made r²SCAN+rVV10 single points on the same structures for 1099 steps of smaller fragments without spin. Its barriers differed from our DFT code's by a mean 0.004 eV (0.6% of their mean size), and by at most 0.03."], "outcome": "The top is a saddle that was converged on DFT's forces, with a negative curvature along its mode. DFT relaxations from its two sides gave the structures before and after it. Those could stop at 0.05 eV/Å, so either may be a shelf and no true minimum.", "top_above_the_reactants_eV": {"rev-vdW-DF2": 1.72, "r²SCAN+rVV10": 1.81, "optB88-vdW": 1.69, "RPBE": 1.88, "range": "0.19 eV, 11% of their mean size (0.12 eV without RPBE)"}, "reaction_energy_eV": {"rev-vdW-DF2": 1.26, "r²SCAN+rVV10": 1.24, "optB88-vdW": 1.24, "RPBE": 1.46, "range": "0.22 eV, 17% of their mean size (0.02 eV without RPBE)", "signs": "agree"}, "rates": {"about": "By transition-state theory, at kT/h over the highest in free energy of the top and the two sides, with no tunnelling, diffusion or count of equivalent paths. Where two fragments meet, a constant is per site, and is to be multiplied by both coverages. The adsorbate's atoms vibrate harmonically on a rigid slab, with imaginary modes and those under 50 cm⁻¹ raised to that, which understates the entropy of what is loosely bound.", "°C": [200, 300, 400], "forward": {"rev-vdW-DF2_zero_point_change_to_the_top_eV": -0.04, "rev-vdW-DF2_prefactor_over_the_top_at_300_°C_per_s": "8.0e+12", "log10_rate_constant_per_s": {"rev-vdW-DF2": [-5.0, -1.8, 0.4], "r²SCAN+rVV10": [-6.0, -2.7, -0.3], "optB88-vdW": [-4.7, -1.6, 0.6], "RPBE": [-6.7, -3.2, -0.8], "range": [2.0, 1.6, 1.4], "range_without_RPBE": [1.3, 1.1, 0.9]}}, "backward": {"rev-vdW-DF2_zero_point_change_to_the_top_eV": -0.01, "rev-vdW-DF2_prefactor_over_the_top_at_300_°C_per_s": "8.8e+12", "log10_rate_constant_per_s": {"rev-vdW-DF2": [8.2, 9.0, 9.6], "r²SCAN+rVV10": [7.0, 8.0, 8.8], "optB88-vdW": [8.2, 9.1, 9.7], "RPBE": [8.6, 9.4, 10.0], "range": [1.6, 1.4, 1.2], "range_without_RPBE": [1.2, 1.1, 0.9]}}}, "in_rev-vdW-DF2": {"apart": {"SiF*": "Si to 3 Ru", "F*": "F to 3 Ru", "Si*": "Si to 3 Ru"}, "along_the_path": {"before": {"eV_against_the_top_on_the_structures_mesh": -1.69, "parting_F1–Si2_Å": 1.6, "bonded": "Si to 3 Ru"}, "top": {"eV_against_the_top_on_the_structures_mesh": 0.0, "parting_F1–Si2_Å": 2.56, "bonded": "F to 1 Ru; Si to 3 Ru"}, "after": {"eV_against_the_top_on_the_structures_mesh": -0.29, "parting_F1–Si2_Å": 3.43, "bonded": "F to 3 Ru; Si to 3 Ru"}}, "at_the_top": {"bonds_to_the_slab_Å": {"F1–Ru(s)": [2.05], "Si2–Ru(s)": [2.33, 2.33, 2.55]}, "bader_charge_e": -0.07, "bader_charges_e": {"F1": -0.66, "Si2": 0.59}, "work_function_eV": {"clean": 5.3, "with_it": 5.41}, "d_band_centre_of_the_bonded_atoms_when_clean_eV": -1.46, "largest_move_of_a_slab_atom_Å": 0.13, "wavenumbers_cm-1": "159i 53 122 236 312 403", "structure_Å": "F1 0.00 0.00 1.96; Si2 -2.20 1.29 1.76; Ru(s) -0.58 0.36 0.03; Ru(s) -3.46 0.34 0.05; Ru(s) -2.00 2.87 0.05"}}, "run_times": ["a search for a fragment's poses with the learned potential PET-MAD (66 atoms): 111 s on 16 vCPUs (Intel Xeon).", "a search for a step's saddles with the learned potential PET-MAD (66 atoms): 335 s on 16 vCPUs (Intel Xeon).", "rev-vdW-DF2 search for a saddle and its ends in our DFT code, with the learned potential PET-MAD choosing the steps, 2 runs (66 atoms): 330 to 1,450 s each on 16 vCPUs (AMD EPYC, Intel Xeon).", "rev-vdW-DF2 relaxation of a slab in our DFT code (64 atoms): 29 s on 16 vCPUs (AMD EPYC).", "rev-vdW-DF2 single point on a slab in our DFT code, with a search for lower electronic states, 3 runs (64 to 66 atoms): 16 to 310 s each on 16 vCPUs (AMD EPYC).", "r²SCAN+rVV10 single point on a slab in our DFT code, with a search for lower electronic states, 2 runs (64 to 66 atoms): 130 to 185 s each on 16 vCPUs (AMD EPYC, Intel Xeon).", "optB88-vdW single point on a slab in our DFT code, with a search for lower electronic states, 2 runs (64 to 66 atoms): 32 to 37 s each on 16 vCPUs (AMD EPYC).", "RPBE single point on a slab in our DFT code, with a search for lower electronic states, 2 runs (64 to 66 atoms): 24 to 43 s each on 16 vCPUs (AMD EPYC, Intel Xeon).", "searches for saddles and their ends with a learned potential, and not DFT (66 atoms): 4 s on one shared H100.", "rev-vdW-DF2 force constants of an adsorbate by finite differences in our DFT code (66 atoms): 228 s on 16 vCPUs (Intel Xeon)."]}